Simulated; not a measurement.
{"formula": "Y5Si2As2", "space_group": "Cmce", "property": "Bader charges", "method": {"name": "r²SCAN, with Bader's analysis of the density", "program": "our DFT code", "known_error": "In our tests on over 100 crystals, our DFT code's and VASP's mean charges of an element differed by 0.01 e in the median, and by about 0.3 e at most, in perchlorates, where our DFT code's match a calculation with all the electrons."}, "notes": ["Sites are numbered by element in the order of the structure's list, and are given only where an element's atoms differ by 0.05 e or more.", "A Bader charge is not an oxidation state: in a salt it's usually smaller, and in an alloy it also counts how the atoms share the space.", "Our own script averages the atoms' charges, and gives any maximum of the density on a bond between two like atoms of a non-metal or metalloid to those atoms.", "Electrons between the atoms, as in an electride, count as an atom's unless the density has a maximum there."], "values": {"mean_charges_e": {"Y": 1.58, "Si": -2.01, "As": -1.95}, "charges_of_unlike_sites_e": {"Y1": 1.48, "Y2": 1.61}, "mean_basin_volumes_Å3": {"Y": 16.7, "Si": 30.1, "As": 34.3}}, "structure": {"cell": {"a": 14.546, "b": 7.614, "c": 7.663}, "sites": [["Y", "4a", 0, 0, 0], ["Y", "16g", 0.1351, 0.1698, 0.3337], ["Si", "8f", 0, 0.1234, 0.6234], ["As", "8d", 0.2017, 0, 0]], "relaxed_in": "r²SCAN", "starting_structure": "a calculated one from the Alexandria database"}, "ground_state": {"method": "r²SCAN", "program": "our DFT code", "energy_above_hull_meV_per_atom": 34, "magnetic_order": "none"}, "run_times": {"this_property": ["Our DFT code, r²SCAN single point with Bader charges (18 atoms, 240 k-points): 12 s on 16 vCPUs (AMD EPYC)."]}}